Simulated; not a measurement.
{"formula": "LiYNpS4", "space_group": "Imma", "property": "Bader charges", "method": {"name": "r²SCAN+rVV10, with Bader's analysis of the density", "program": "our DFT code", "known_error": "In our tests on over 100 crystals, our DFT code's and VASP's mean charges of an element differed by 0.01 e in the median, and by about 0.3 e at most, in perchlorates, where our DFT code's match a calculation with all the electrons."}, "notes": ["Sites are numbered by element in the order of the structure's list, and are given only where an element's atoms differ by 0.05 e or more.", "A Bader charge is not an oxidation state: in a salt it's usually smaller, and in an alloy it also counts how the atoms share the space.", "Our own script averages the atoms' charges, and gives any maximum of the density on a bond between two like atoms of a non-metal or metalloid to those atoms.", "The values leave out spin–orbit coupling.", "The remaining notes are on the crystal's structure and ground state.", "A partly filled 5f shell has several states in r²SCAN, and a calculation can end in one that is up to 0.1 eV per atom above the lowest, with another gap and another ranking of the magnetic orders.", "The ground state's moments on neptunium are the spins alone, without the orbital moments that spin–orbit coupling brings. The real moments on neptunium, and their order, may be quite different, or they may vanish.", "r²SCAN puts the filled 5f levels of neptunium too high and the empty ones too low, so the real gap may be much wider than r²SCAN's.", "With spin–orbit coupling a gap in r²SCAN+rVV10 is usually too narrow, so it needn't be nearer the real one than the gap without.", "r²SCAN+rVV10 can choose the wrong magnetic order, or give one to a crystal that really has none."], "structure": {"cell": {"a": 7.825, "b": 8.01, "c": 11.103}, "sites": [["Li", "4e", 0, 0.25, 0.6337], ["Y", "4c", 0.25, 0.25, 0.25], ["Np", "4a", 0, 0, 0], ["S", "8h", 0, 0.013, 0.2411], ["S", "8i", 0.2342, 0.25, 0.0036]], "relaxed_in": "r²SCAN+rVV10", "starting_structure": "a calculated one from the Alexandria database"}, "values": {"mean_charges_e": {"Li": 0.91, "Y": 2.03, "Np": 2.06, "S": -1.25}, "charges_of_unlike_sites_e": {"S1": -1.28, "S2": -1.21}, "mean_basin_volumes_Å3": {"Li": 4.2, "Y": 14.3, "Np": 19.0, "S": 34.0}}, "ground_state": {"method": "r²SCAN+rVV10", "program": "our DFT code", "energy_above_hull_meV_per_atom": 47, "magnetic_order": "antiferromagnetic"}, "run_times": {"this_property": ["Our DFT code, r²SCAN+rVV10 single point with Bader charges (28 atoms, 64 k-points, spin-polarised): 2.5 min on 16 vCPUs (Intel Xeon)."]}}